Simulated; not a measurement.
{"step": "Mo(NH)I4* → MoI4* + NH*", "face": "β-Mo₂N(001)", "about": "Part of a network of reactions for the thermal atomic layer deposition of Mo2N on itself. The slab was cut from the crystal at rev-vdW-DF2's lattice (a = 4.244, c = 7.987 Å), and is 10.3 Å thick, with its lowest 67% of atoms held and Mo and N outermost. In rev-vdW-DF2 it had the lowest surface energy of 12 endings with the film's own formula, of 8 low-index faces that aren't polar, each in its smallest cell. In rev-vdW-DF2's tests of this slab with Cl, CO and an adatom, a finer k-mesh than the energies' moved an energy of adsorption by up to 0.03 eV (1.3%), a wider cell (where the site was the same) by 0.01 eV (0.4%), and more held layers by 0.01 eV (0.6%), where the percentages are of those energies' mean size. In rev-vdW-DF2 3.5% of the bulk crystal's phonon modes are imaginary, down to 125i cm⁻¹, so it may distort, though this slab didn't. By that functional's static energies this ending would take up more N wherever the film is stable, so a lone fragment here binds to a face that would probably be partly covered. Vibrations are taken on a rigid slab, so by the reduced mass the stretch of a bond to one of its N, other than H's, can be a quarter or more too low. The film is taken to be this form of the crystal, though it may grow in another, or be amorphous.", "method": "Plane-wave PAW DFT in our DFT code. rev-vdW-DF2 made the structures and vibrations, from starts that learned potentials proposed, and r²SCAN+rVV10, optB88-vdW and RPBE are single points on those structures. optB88-vdW is close kin to rev-vdW-DF2, so their agreement shows little, and RPBE has no dispersion, so it binds large fragments too weakly. A star marks what is adsorbed. Each fragment is alone in its cell on a clean face, where a film that grows is crowded and rough. Energies are electronic, with no zero-point energy unless they say so. The slab is Mo72N36, with its lowest 72 atoms held, in a cell of 1.08 nm² by 27.5 Å, with a dipole correction. Its k-mesh is 2×2 shifted for structures and 3×3 shifted for energies, which are extrapolated from a Gaussian smearing of 0.2 eV. Each energy had a search for lower electronic states. rev-vdW-DF2's also tested for a magnet, and the other methods have spin only where it found one. Reactants and products are each at their lowest found, and apart, from runs that aren't among those timed here. For a metal complex that any cycle doses, a whole silane, H2, O2, O3 and N2O, that is only among the forms in which it lands from the gas.", "search": "The learned potential PET-MAD began 36 scans and 80 guesses with the bonds half made, and refined the lowest.", "known_errors": ["Against 9 binding energies of H, O and small molecules on Ru, Rh and Ir, derived from measurements, the mean absolute error was 0.33 eV (29% of the mean size) in rev-vdW-DF2, 0.49 (43%) in r²SCAN+rVV10, 0.33 (29%) in optB88-vdW and 0.29 (25%) in RPBE. In rev-vdW-DF2, all of them were too strong. RPBE's error is mostly that of NH₃ and two alkanes, which it binds too weakly or not at all. In rev-vdW-DF2, 7 differences between them of over 0.2 eV (0.61 on average) were 25% off, and 100% had the right sign. So rev-vdW-DF2 missed our pass mark (0.2 eV and 25%, with differences under 50% off and 85% right in sign). Trends between faces are barely tested. No measured case had a halogen, a precursor or a large ligand, or was on Mo or a compound.", "In all 26 whole reactions that were checked against tabulated enthalpies (of metal halides, carbonyls and RuO₄), all four methods put the way from the gaseous precursor to the film too far uphill, by a mean 1.6 to 1.9 eV a molecule (47% to 57% of the mean size). Their spread doesn't show this error, and how it's shared among the steps is unknown.", "A random 162 steps were searched again on PET-MAD alone, about three times as hard and from another seed. In rev-vdW-DF2 its top was over 0.1 eV lower (about 14% of a typical barrier) in 24, and that much higher in 11. Only 10 of the lower ones were converged saddles that lead to the products, and those were at most 0.5 eV lower.", "As a test of the program alone, VASP made r²SCAN+rVV10 single points on the same structures for 1099 steps of smaller fragments without spin. Its barriers differed from our DFT code's by a mean 0.004 eV (0.6% of their mean size), and by at most 0.03."], "outcome": "Its barrier is unknown, which doesn't show that the step is slow. The search with the potential found no path from these reactants to these products.", "notes": ["MoI4* has no energy, as it relaxed to MoI2* + 2 I*."], "doubts": ["Some of these results are doubtful; see the notes after them."], "notes_on_the_results": {"doubts": ["Mo(NH)I4* has a pose 0.70 eV lower in rev-vdW-DF2 that counts as broken, though its Mo–I distance is only 3.69 Å, so its energy depends on where a bond is taken to end."]}, "run_times": ["a search for a fragment's poses with the learned potential PET-MAD (115 atoms): 1,310 s on 16 vCPUs (Intel Xeon).", "a search for a step's saddles with the learned potential PET-MAD (115 atoms): 3,089 s on 16 vCPUs (AMD EPYC)."]}